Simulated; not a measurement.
{"formula": "La3Co2Cu4", "space_group": "C2/m", "property": "orbital make-up of the electronic states", "method": {"name": "r²SCAN, with Löwdin's projections of the states", "program": "our DFT code", "known_error": "In our tests on 61 crystals, our DFT code and VASP agreed within 0.05 eV on a centre and 1 point on a share nine times in ten, but another choice of orbitals often changes a share by 10 to 60% of itself, and typically moves a centre by 0.1 eV, or by 0.3 for an early metal's d and 0.7 for a metal's p."}, "notes": ["Our DFT code projects the states on free atoms' orbitals, made orthogonal by Löwdin's method, and our own script averages over energy, so counts and shares are approximate.", "A shell's centre is the mean energy of the middle 80% of its filled states, over all its element's atoms, and its marks are the means around their 10% and 90% points. Its count includes its share of the bonds, so a formally empty shell has one too.", "Energies are from the Fermi level, and states are counted down to −12 eV, or −17 for La 5d. A shell may have gaps between its marks, so its centre is a mean and needn't be a level. Weight in a distant band can pull a mark far out, and the centre too.", "Densities of states are of both spins, and are converged to about 5%, except beside narrow peaks and in dips. Those at the Fermi level are averaged over about 0.1 eV, so beside a steep edge they take in its tail.", "The rest of the states lies in shells that aren't named, such as most elements' outer s, or in no orbital, as between the atoms. Most metals' empty p shells aren't projected on, so their neighbours' counts and shares take in part of that weight.", "The d shell of La is wide enough to take in part of the neighbours' states, so its weight in the filled states and at the Fermi level can be too high.", "The f shell of La is empty in the free atom, so its count is mixed in from other states, and its weight in the filled states and at the Fermi level depends much on the projection.", "The remaining notes are on the crystal's structure and ground state.", "r²SCAN puts the magnetic metals Cr, Fe and Co too low in energy beside many of their compounds, so one that has been made can seem unstable, most of all where that element is among its competing phases.", "r²SCAN can give a metal moments that are too large, or that the real one lacks, and can choose the wrong order."], "structure": {"cell": {"a": 10.716, "b": 4.317, "c": 8.155, "beta": 102.27}, "sites": [["La", "2a", 0, 0, 0], ["La", "4i", 0.3359, 0, 0.3403], ["Co", "4i", 0.3906, 0, 0.7228], ["Cu", "4i", 0.0576, 0, 0.3855], ["Cu", "4i", 0.279, 0, 0.9471]], "relaxed_in": "r²SCAN", "starting_structure": "a calculated one from the Alexandria database"}, "values": {"filled_shells": {"La 5d": {"electrons_per_atom": 2.4, "centre_eV": -2.17, "lower_mark_eV": -4.5, "upper_mark_eV": -0.3}, "La 4f": {"electrons_per_atom": 0.2, "centre_eV": -1.71, "lower_mark_eV": -3.7, "upper_mark_eV": -0.2}, "Co 3d": {"electrons_per_atom": 7.9, "centre_eV": -1.79, "lower_mark_eV": -3.4, "upper_mark_eV": -0.6}, "Cu 3d": {"electrons_per_atom": 9.7, "centre_eV": -3.25, "lower_mark_eV": -3.9, "upper_mark_eV": -2.3}}, "states_at_the_fermi_level_per_eV_per_atom": 0.74, "mean_states_per_eV_per_atom_in_ranges_from_the_fermi_level": {"−1.5 to 0 eV": 0.94, "−0.3 to 0 eV": 0.72, "0 to 0.3 eV": 0.79, "0 to 1.5 eV": 1.0}, "shares_at_the_fermi_level_percent": {"La 5d": 40, "Co 3d": 28, "Cu 3d": 6, "La 4f": 4, "the rest": 21}, "states_at_the_fermi_level_per_eV_per_atom_of_its_element": {"La 5d": 0.88, "La 4f": 0.092, "Co 3d": 0.94, "Cu 3d": 0.11}}, "ground_state": {"method": "r²SCAN", "program": "our DFT code", "energy_above_hull_meV_per_atom": 123, "magnetic_order": "antiferromagnetic"}, "notes_on_the_results": {"notes": ["Within 1.5 eV of the Fermi level the density of states, per eV and atom and averaged over about 0.1 eV, is highest (1.54) at +1.40 eV. Within 1.5 eV of the Fermi level it is lowest (0.64) at +0.45 eV."]}, "run_times": {"this_property": ["Our DFT code, r²SCAN single point with density of states (18 atoms, 324 k-points, 1,792-point k-mesh for the density of states, spin-polarised): 8.2 min on 16 vCPUs (Intel Xeon)."]}}